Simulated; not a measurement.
{"formula": "FeP2", "space_group": "Pnnm", "property": "Seebeck coefficient against doping and temperature", "of": {"carriers": "electrons"}, "method": {"name": "Boltzmann equation at a constant relaxation time, on r²SCAN's bands with spin–orbit coupling", "program": "The DFT code and BoltzTraP2 26.3.1", "known_error": "In our tests on 18 doped crystals with gaps under 1 eV in r²SCAN, it missed 76 measured coefficients by 24 μV/K in the median, and nine in ten by under 100."}, "notes": ["BoltzTraP2 interpolated the bands from 387 k-points that symmetry leaves distinct, and misses further points near the edges by about 1 meV.", "Each mass is that of one parabolic band with as many electrons and the same conductivity or Seebeck coefficient. Those are of the electrons alone, and count the undoped crystal's own among them.", "The values without an axis are for grains of all orientations side by side.", "While one sign of carrier conducts, the coefficient depends on how the relaxation time changes with energy, and not on its length. The second set of values has scattering in proportion to the density of states, which in doped crystals missed measurements by more, nearly always falling short, and sometimes had the wrong sign.", "Doping only moves the Fermi level in the static crystal's bands, which is crude at 10²¹ per cm³. Phonon drag and polarons are left out, and whether the crystal can be so doped or so heated isn't calculated."], "caution": "Some of these results are doubtful; see the notes after them.", "structure": {"cell": {"a": 4.928, "b": 5.633, "c": 2.718}, "sites": [["Fe", "2a", 0, 0, 0], ["P", "4g", 0.1713, 0.3692, 0]], "relaxed_in": "r²SCAN", "starting_structure": "a calculated one from the Materials Project"}, "values": {"net_doping_per_cm3": [1e+18, 1e+19, 1e+20, 1e+21], "seebeck_coefficient_microvolt_per_K": {"300 K": [-594, -396, -207, -68], "600 K": [-443, -485, -296, -128], "900 K": [-191, -276, -344, -179]}, "seebeck_coefficient_with_scattering_by_density_of_states_microvolt_per_K": {"300 K": [-540, -343, -160, -36], "600 K": [-550, -431, -238, -71], "900 K": [-372, -376, -284, -108]}, "seebeck_coefficient_by_axis_microvolt_per_K": {"a": {"300 K": [-591, -393, -204, -66], "600 K": [-495, -485, -295, -130], "900 K": [-299, -354, -351, -183]}, "b": {"300 K": [-597, -400, -210, -70], "600 K": [-222, -479, -298, -125], "900 K": [100, -33, -319, -169]}, "c": {"300 K": [-596, -398, -209, -68], "600 K": [-498, -488, -297, -126], "900 K": [-266, -330, -347, -178]}}, "conductivity_over_relaxation_time_1e18_per_ohm_m_s": {"300 K": [0.023, 0.23, 2.2, 21], "600 K": [0.038, 0.21, 2.1, 20], "900 K": [0.45, 0.53, 2.0, 18]}, "conductivity_over_relaxation_time_by_axis_1e18_per_ohm_m_s": {"a": {"300 K": [0.032, 0.32, 3.1, 28], "600 K": [0.051, 0.3, 2.9, 27], "900 K": [0.56, 0.68, 2.8, 25]}, "b": {"300 K": [0.011, 0.11, 1.1, 11], "600 K": [0.022, 0.11, 1.0, 9.9], "900 K": [0.33, 0.34, 1.0, 8.8]}, "c": {"300 K": [0.025, 0.25, 2.5, 24], "600 K": [0.041, 0.24, 2.4, 22], "900 K": [0.47, 0.56, 2.2, 20]}}, "undoped_seebeck_coefficient_microvolt_per_K": {"600 K": -224, "900 K": -180}, "undoped_seebeck_coefficient_with_scattering_by_density_of_states_microvolt_per_K": {"600 K": -523, "900 K": -371}, "undoped_seebeck_coefficient_by_axis_microvolt_per_K": {"a": {"600 K": -326, "900 K": -291}, "b": {"600 K": 113, "900 K": 115}, "c": {"600 K": -329, "900 K": -257}}, "undoped_conductivity_over_relaxation_time_1e18_per_ohm_m_s": {"600 K": 0.028, "900 K": 0.45}, "undoped_conductivity_over_relaxation_time_by_axis_1e18_per_ohm_m_s": {"a": {"600 K": 0.036, "900 K": 0.55}, "b": {"600 K": 0.02, "900 K": 0.33}, "c": {"600 K": 0.029, "900 K": 0.46}}, "undoped_carriers_of_each_sign_per_cm3": {"600 K": 9.2e+17, "900 K": 1.6e+19}, "fermi_level_above_the_conduction_band_bottom_eV": {"300 K": [-0.11, -0.05, 0.02, 0.15], "600 K": [-0.26, -0.16, -0.04, 0.13], "900 K": [-0.26, -0.24, -0.12, 0.1]}, "conductivity_mass_in_electron_masses": {"300 K": [1.2, 1.2, 1.3, 1.4], "600 K": [1.3, 1.3, 1.3, 1.4], "900 K": [1.4, 1.4, 1.5, 1.6]}, "seebeck_mass_in_electron_masses": {"300 K": [2.2, 2.2, 2.2, 2.3], "600 K": [2.3, 2.3, 2.3, 2.4], "900 K": [2.5, 2.5, 2.5, 2.7]}, "highest_power_factor_over_relaxation_time_1e10_W_per_m_K2_s": {"300 K": 11, "600 K": 32, "900 K": 58}, "doping_at_that_power_factor_per_cm3": {"300 K": 3e+20, "600 K": 1e+21, "900 K": 1e+21}, "seebeck_coefficient_at_that_power_factor_microvolt_per_K": {"300 K": -131, "600 K": -128, "900 K": -179}, "gap_of_these_bands_eV": 0.65}, "ground_state": {"method": "r²SCAN", "program": "dft", "energy_above_hull_meV_per_atom": 0, "magnetic_order": "none"}, "notes_on_the_results": {"notes": ["The undoped crystal's own electrons and holes change the coefficient by 10 μV/K or more up to 10¹⁸ per cm³ at 600 K and up to 10²⁰ at 900 K, and the second set's often at heavier doping and lower temperature too. Those values hang on the gap, and on giving electrons and holes the same relaxation time. r²SCAN usually makes a gap too narrow. HSE06 gives these bands a gap of 1.54 eV.", "The bands have a gap of 0.65 eV, against a gap of 0.67 eV without spin–orbit coupling.", "Within 0.3 eV of their bottom, the conduction bands have minima at a point near k = (0, 0, 0.27) (2 valleys). Here k is in the reciprocal axes of the conventional cell. Valleys with a barrier of under 15 meV between them count as one.", "The undoped values hang on the gap, and the coefficient above all on the assumption that electrons and holes have the same relaxation time. At 300 K the gap is too wide for the sums to give them.", "The highest power factor is sought among the dopings of 10¹⁷ to 10²¹ per cm³ that give the coefficient the carriers' own sign, and leave the Fermi level within 0.5 eV of the gap. At 600 and 900 K it is still rising at one of those limits.", "The remaining notes are on the crystal's structure and ground state.", "At its size, the gap in r²SCAN is typically 20 to 40% too narrow, by our tests, and can be under half the real one."]}, "run_times": {"this_property": ["r²SCAN+SOC single point with band energies, 3 runs (6 atoms, 270 k-points): from 8 s (bands at 73 k-points) to 14 s (bands at 255 k-points) on 16 vCPUs (AMD EPYC), summing to 31 s.", "BoltzTraP2, band interpolation and Boltzmann transport (6 atoms, 8 bands, 387 irreducible k-points): 10 s on 4 vCPUs (AMD EPYC).", "BoltzTraP2, band interpolation and search for valleys (6 atoms, 8 bands, 387 irreducible k-points): 7 s on 4 vCPUs (AMD EPYC).", "Together these used 9.4 vCPU-minutes."]}}